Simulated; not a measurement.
{"property": "binding energies and charge levels of a defect pair", "host": "wurtzite GaN", "formula": "GaN", "space_group": "P6_3mc", "defect": "Sc on a site of Ga next to Sc on a site of Ga", "symbol": "Sc_Ga–Sc_Ga", "method": "The defects' values and the gaps are calculated by DFT, and not measured. The main ones are the hybrid HSE06's, with r²SCAN's beside them where those were obtained. The program is the DFT code, a plane-wave PAW code, at 420 eV, with one mean-value k-point in each supercell. In every functional the cell is held at r²SCAN's lattice, and the host's sites and the distances between them are r²SCAN's. At each charge r²SCAN relaxed many starts in the small cell (sites, bonds made or broken, spins and random moves), and the best of those in the main cell. HSE06 then relaxed the best few at the charges that might be stable, with further starts where a carrier might settle on one atom. Charged cells have Kumagai and Oba's correction (Phys. Rev. B 89, 195205), by our own code, with the static permittivity. Band edges are the perfect crystal's in the same functional, a hybrid's from a coarse mesh plus r²SCAN's change to a fine one, and they aren't shifted to the measured gap. As a check of the size, r²SCAN's lowest structures were relaxed again in the large cell. There is no spin–orbit coupling, dispersion term or vibrational energy. Each run's spin is collinear and fixed. Open shells with no net spin were tried only on dangling bonds in a covalent crystal, or where some moments had turned over by themselves. Holes on separate anions were mostly tried only with parallel spins, so their net spin is undecided.", "known_error": "Against 60 measured levels of pairs, most of them in Si and none a deep one in an oxide, this method's HSE06 missed by 0.09 eV on average and by at most 0.42, so close levels or spins may be in the wrong order, and 14 of the 60 came out metastable or at or beyond a band's edge. Against 18 measured binding energies HSE06 missed by 0.21 eV on average and by at most 0.74, nearly always binding too strongly. Other functionals' values weren't checked against measurements. Levels in wide-gap oxides and nitrides are probably less sure, since they move with the share of exact exchange. The large cell moved about 95% of r²SCAN's levels and bindings by 0.09 eV or less, though it tends to move a layered host's further. Searching 61 defects again, with three times the random moves, found a lower state in HSE06 for 5 of them, by 0.2 to 0.5 eV, and at 7 of 183 stable charges.", "definitions": "The two parts are nearest neighbours of their kinds of site, and an interstitial lies beside its partner or on an atom beside it. A binding energy is the separate parts' energy less the pair's, so it's positive where they attract. At a fixed charge the parts share it in the cheapest way that their counted states allow, which may leave a hole (h⁺) or an electron (e⁻) to the crystal. At a given Fermi level each has its own stable charge, and electrons come and go at that level. A neutral defect is the lowest of its neutral state and its charged ones with their carriers given to the crystal, at the band's edge or self-trapped. Each charge has the lowest sites, shape and spin that were found for it, so a level may join states on unlike sites. Levels are thermodynamic. Stable charges, structures and unlabelled values are HSE06's. A level at or just beyond an edge is of a localised state, and may lie inside the real gap, above all where HSE06's is too narrow. Another functional's values are for the same charges, from its own valence band, and may lie outside its own gap. They're left out where no such state was obtained in it, or its lowest isn't counted. A state isn't counted if a carrier has over 30% of its weight spread on the far half of the atoms, so shallow, hydrogen-like levels are missing, and such a donor or acceptor shows as charged across the gap. Nor is one in which the host breaks down at an extreme charge, by joining its anions with more holes than the parts bring or by further atoms leaving their sites, though most that have a milder charge's shape do count, as do most pairs with v_O at +2. Such states weren't searched in full. A state's energy is its cell's less the perfect cell's, with its electrons exchanged at the valence band's top and no reservoir for its atoms. Its nearest atoms are in Å from its middle. An atom's moment is the spin in its share of the cell, which can be a neighbour's dangling bond's. A small v is a vacancy.", "notes_with_values_in_HSE06_unless_they_name_another_method": [], "band_gap_eV": {"HSE06": 3.2, "r2SCAN": 2.35}, "binding_energies": {"at_fixed_charge": [{"reaction": "Sc_Ga(0) + Sc_Ga(0) → Sc_Ga–Sc_Ga(0)", "binding_eV": {"HSE06": 0.01, "r2SCAN": 0.02, "r2SCAN_in_the_large_cell": 0.02}}], "by_fermi_level_in_HSE06": [{"fermi_level": "the valence band's top", "reaction": "Sc_Ga(0) + Sc_Ga(0) → Sc_Ga–Sc_Ga(0)", "binding_eV": {"HSE06": 0.01}}, {"fermi_level": "mid-gap", "reaction": "Sc_Ga(0) + Sc_Ga(0) → Sc_Ga–Sc_Ga(0)", "binding_eV": {"HSE06": 0.01}}, {"fermi_level": "the conduction band's bottom", "reaction": "Sc_Ga(0) + Sc_Ga(0) → Sc_Ga–Sc_Ga(0)", "binding_eV": {"HSE06": 0.01}}], "between_neutral_defects_in_HSE06": {"binding_eV": {"HSE06": 0.01}, "with_their_carriers_in_the_crystal": []}, "further_apart_in_r2SCAN": {"charge": 0, "about": "Some pairings beyond nearest neighbours, on the nearest pair's kinds of site, each relaxed once at its spin, with no search. A negative energy means that it's bound more strongly.", "pairings": [{"sites_apart_Å": 4.5, "energy_above_the_nearest_pair_eV": {"r2SCAN": 0.01}}, {"sites_apart_Å": 4.5, "energy_above_the_nearest_pair_eV": {"r2SCAN": 0.02}}]}}, "stable_charges_in_HSE06": [0], "charge_transition_levels": [], "parts_alone": {"Sc_Ga": {"stable_charges_in_HSE06": [0], "charge_transition_levels": []}}, "states": [{"method": "HSE06", "charge": 0, "stable_for_fermi_levels_eV": [0.0, 3.2], "net_spin_μB": 0, "structure": "One Sc lies on a 4-fold site of Ga, with 4 N at 2.04 to 2.06 Å. One Sc lies on a 4-fold site of Ga, with 4 N at 2.05 to 2.06 Å. Those two atoms are 3.26 Å apart.", "energy_eV": {"HSE06": 3291.065}, "of_which_Kumagai_Oba_correction_eV": 0, "nearest_atoms": ["Sc 0.82 -0.47 1.33", "Sc -0.82 0.47 -1.33", "N -0.88 0.50 0.73", "N -0.79 2.43 -1.92", "N -2.50 -0.53 -1.92", "N 2.50 0.51 0.68", "N 0.80 -2.42 0.68", "N 0.81 -0.46 3.39", "N 0.91 -0.52 -1.88"]}], "search": {"charges_tried": [-2, -1, 0, 1, 2], "r2SCAN_relaxations_in_the_small_cell": 245, "r2SCAN_relaxations_in_the_main_cell": 8, "HSE06_relaxations": 3}, "host_crystal": {"lattice": "relaxed in r²SCAN", "primitive_cell_Å": ["3.1830 0.0000 0.0000", "-1.5915 2.7566 0.0000", "0.0000 0.0000 5.1833"], "atoms_Å": ["Ga 0.0000 1.8377 0.0001", "Ga 1.5915 0.9189 2.5917", "N 0.0000 1.8377 1.9530", "N 1.5915 0.9189 4.5447"], "static_permittivity_in_r2SCAN_xx_yy_zz": [9.6, 9.6, 10.6], "supercells": {"small": {"atoms": 72, "nearest_image_Å": 9.9}, "main": {"atoms": 156, "nearest_image_Å": 12.6, "matrix": [[3, -1, 1], [-2, -3, 2], [1, -2, -2]], "k_point": [0.23, 0.27, 0.25]}, "large": {"atoms": 312, "nearest_image_Å": 16.4}}}, "run_times": ["search of many r²SCAN relaxations, four at a time, in the small cell, 6 runs (72 atoms): 486 to 1,204 s each on 16 vCPUs (AMD EPYC).", "r²SCAN relaxation, in the main cell, 13 runs: 49 to 249 s each on 8 vCPUs (AMD EPYC).", "HSE06 band edges, in the primitive cell (4 atoms): 11 s on 32 vCPUs (AMD EPYC).", "r²SCAN band edges, in the primitive cell, 2 runs (4 atoms): 6 to 9 s each on 32 vCPUs (AMD EPYC).", "HSE06 relaxation, in the main cell, 4 runs: 6 to 21 s each on one H100.", "r²SCAN relaxation, in the large cell: 58 s on 32 vCPUs (AMD EPYC).", "r²SCAN relaxation, in the large cell: 5 s on one H100."]}